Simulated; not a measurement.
{"series": "N going under Mo(111)", "what_changes": "the coverage", "about": "These values are gathered from the members' own records, and the series may have further members that aren't given here. A pair of members is compared in the methods that have both. The methods disagree on it if two put it in opposite orders, each by more than any stated margin, and it's otherwise too close to tell if one is within that margin. Signs are counted likewise. A percentage is null where the mean size is within the margin. Agreement between methods doesn't show that they're right.", "quantities": [{"quantity": "the shallow state's energy over that on the face, in eV", "methods_and_checks": ["Plane-wave PAW DFT in VASP 6.6.1, with its usual datasets at 450 eV. rev-vdW-DF2 made the structures, from the proposals of the learned potential PET-MAD. RPBE, BEEF-vdW and r²SCAN+rVV10 are single points on those, with all lengths scaled to each one's own lattice. The face is an ideal one, in a small cell with no other defect, and energies are electronic unless they say otherwise. The shallow zone is the first 2 to 3 Å under the face, and the deep one the next as many. The values are for one atom going under, while any others stay on the face. Our check against measurements, mostly quoted ones, had only lone atoms in pure metals, with no halogen and only two on a lattice site. It added the interstitials' zero-point energies. For the deepest H's energy against the enthalpy of solution in the bulk, in 14 cases (H), rev-vdW-DF2 was off by a mean 0.11 eV (24% of their mean size), and by 21% in the changes between them, which met our mark. The first figure is 42% in RPBE, 52% in BEEF-vdW and 23% in r²SCAN+rVV10. For the face's state against the deepest, beside the enthalpy of segregation, in 15 cases (C, S, Si and H), rev-vdW-DF2 was off by a mean 0.29 eV (23% of their mean size), and by 56% in the changes between them, which missed our mark. The first figure is 25% in RPBE, 25% in BEEF-vdW and 30% in r²SCAN+rVV10. Those on a lattice site were off by 0.70 eV (50%) and 0.75 eV (79%), against measurements that we had marked beforehand as weak. For the barriers against measured ones, most of which are of diffusion in the bulk and were set beside the inner hop's, in 15 cases (C, H, N and O), rev-vdW-DF2 was off by a mean 0.24 eV (18% of their mean size), and by 34% in the changes between them, which missed our mark. The first figure is 17% in RPBE, 19% in BEEF-vdW and 19% in r²SCAN+rVV10."], "members": [{"member": "1.9 on each nm²", "rev-vdW-DF2": 1.63, "RPBE": 1.77, "BEEF-vdW": 1.8, "r²SCAN+rVV10": 1.76}, {"member": "5.8 on each nm²", "rev-vdW-DF2": 1.16, "RPBE": 1.22, "BEEF-vdW": 1.34, "r²SCAN+rVV10": 1.26}, {"member": "9.7 on each nm²", "note": "The layer has rebuilt the face, with one of the film's atoms 1.4 Å off its clean site. The film's sites are counted from that form, and other such forms may be lower. The shallow state isn't the lowest that was found. A structure with one of the layer's guests under the face lies 0.20 eV lower, in rev-vdW-DF2 on the structures' mesh, and such structures weren't sought for themselves. The top before the shallow state has a whole plane of the film shifted sideways by 0.3 Å, so its energy may depend on the slab's size. The top before the shallow state is mainly a motion of other atoms than the one that goes in, so its prefactors are rough. The top before the deep state has a whole plane of the film shifted sideways by 0.6 Å, so its energy may depend on the slab's size. The top before the deep state has a minimum on its outer side that lies 0.20 eV under that side's state, so the barrier from there is that much higher.", "rev-vdW-DF2": 0.78, "RPBE": 1.07, "BEEF-vdW": 1.03, "r²SCAN+rVV10": 0.92}], "agreement": {"margin": 0.05, "all methods": {"on_each_member's_sign": {"agree": 3, "disagree": 0}, "on_each_pair's_order": {"agree": 3, "disagree": 0}}, "RPBE against rev-vdW-DF2": {"on_each_member's_sign": {"agree": 3, "disagree": 0}, "on_each_pair's_order": {"agree": 3, "disagree": 0}, "mean_difference": 0.163, "mean_absolute_difference_as_percent_of_the_mean_size": 13.7, "mean_absolute_difference_in_changes_between_members_as_percent_of_their_mean_size": 27.1}, "BEEF-vdW against rev-vdW-DF2": {"on_each_member's_sign": {"agree": 3, "disagree": 0}, "on_each_pair's_order": {"agree": 3, "disagree": 0}, "mean_difference": 0.2, "mean_absolute_difference_as_percent_of_the_mean_size": 16.8, "mean_absolute_difference_in_changes_between_members_as_percent_of_their_mean_size": 9.4}, "r²SCAN+rVV10 against rev-vdW-DF2": {"on_each_member's_sign": {"agree": 3, "disagree": 0}, "on_each_pair's_order": {"agree": 3, "disagree": 0}, "mean_difference": 0.123, "mean_absolute_difference_as_percent_of_the_mean_size": 10.4, "mean_absolute_difference_in_changes_between_members_as_percent_of_their_mean_size": 4.7}}}, {"quantity": "the deep state's energy over that on the face, in eV", "methods_and_checks": ["Plane-wave PAW DFT in VASP 6.6.1, with its usual datasets at 450 eV. rev-vdW-DF2 made the structures, from the proposals of the learned potential PET-MAD. RPBE, BEEF-vdW and r²SCAN+rVV10 are single points on those, with all lengths scaled to each one's own lattice. The face is an ideal one, in a small cell with no other defect, and energies are electronic unless they say otherwise. The shallow zone is the first 2 to 3 Å under the face, and the deep one the next as many. The values are for one atom going under, while any others stay on the face. Our check against measurements, mostly quoted ones, had only lone atoms in pure metals, with no halogen and only two on a lattice site. It added the interstitials' zero-point energies. For the deepest H's energy against the enthalpy of solution in the bulk, in 14 cases (H), rev-vdW-DF2 was off by a mean 0.11 eV (24% of their mean size), and by 21% in the changes between them, which met our mark. The first figure is 42% in RPBE, 52% in BEEF-vdW and 23% in r²SCAN+rVV10. For the face's state against the deepest, beside the enthalpy of segregation, in 15 cases (C, S, Si and H), rev-vdW-DF2 was off by a mean 0.29 eV (23% of their mean size), and by 56% in the changes between them, which missed our mark. The first figure is 25% in RPBE, 25% in BEEF-vdW and 30% in r²SCAN+rVV10. Those on a lattice site were off by 0.70 eV (50%) and 0.75 eV (79%), against measurements that we had marked beforehand as weak. For the barriers against measured ones, most of which are of diffusion in the bulk and were set beside the inner hop's, in 15 cases (C, H, N and O), rev-vdW-DF2 was off by a mean 0.24 eV (18% of their mean size), and by 34% in the changes between them, which missed our mark. The first figure is 17% in RPBE, 19% in BEEF-vdW and 19% in r²SCAN+rVV10."], "members": [{"member": "1.9 on each nm²", "rev-vdW-DF2": 1.6, "RPBE": 1.7, "BEEF-vdW": 1.69, "r²SCAN+rVV10": 1.66}, {"member": "5.8 on each nm²", "rev-vdW-DF2": 1.44, "RPBE": 1.51, "BEEF-vdW": 1.6, "r²SCAN+rVV10": 1.58}, {"member": "9.7 on each nm²", "note": "The layer has rebuilt the face, with one of the film's atoms 1.4 Å off its clean site. The film's sites are counted from that form, and other such forms may be lower. The shallow state isn't the lowest that was found. A structure with one of the layer's guests under the face lies 0.20 eV lower, in rev-vdW-DF2 on the structures' mesh, and such structures weren't sought for themselves. The top before the shallow state has a whole plane of the film shifted sideways by 0.3 Å, so its energy may depend on the slab's size. The top before the shallow state is mainly a motion of other atoms than the one that goes in, so its prefactors are rough. The top before the deep state has a whole plane of the film shifted sideways by 0.6 Å, so its energy may depend on the slab's size. The top before the deep state has a minimum on its outer side that lies 0.20 eV under that side's state, so the barrier from there is that much higher.", "rev-vdW-DF2": 1.06, "RPBE": 1.31, "BEEF-vdW": 1.25, "r²SCAN+rVV10": 1.18}], "agreement": {"margin": 0.05, "all methods": {"on_each_member's_sign": {"agree": 3, "disagree": 0}, "on_each_pair's_order": {"agree": 3, "disagree": 0}}, "RPBE against rev-vdW-DF2": {"on_each_member's_sign": {"agree": 3, "disagree": 0}, "on_each_pair's_order": {"agree": 3, "disagree": 0}, "mean_difference": 0.14, "mean_absolute_difference_as_percent_of_the_mean_size": 10.2, "mean_absolute_difference_in_changes_between_members_as_percent_of_their_mean_size": 33.3}, "BEEF-vdW against rev-vdW-DF2": {"on_each_member's_sign": {"agree": 3, "disagree": 0}, "on_each_pair's_order": {"agree": 3, "disagree": 0}, "mean_difference": 0.147, "mean_absolute_difference_as_percent_of_the_mean_size": 10.7, "mean_absolute_difference_in_changes_between_members_as_percent_of_their_mean_size": 18.5}, "r²SCAN+rVV10 against rev-vdW-DF2": {"on_each_member's_sign": {"agree": 3, "disagree": 0}, "on_each_pair's_order": {"agree": 3, "disagree": 0}, "mean_difference": 0.107, "mean_absolute_difference_as_percent_of_the_mean_size": 7.8, "mean_absolute_difference_in_changes_between_members_as_percent_of_their_mean_size": 14.8}}}, {"quantity": "the barrier from the face to the shallow state, in eV", "methods_and_checks": ["Plane-wave PAW DFT in VASP 6.6.1, with its usual datasets at 450 eV. rev-vdW-DF2 made the structures, from the proposals of the learned potential PET-MAD. RPBE, BEEF-vdW and r²SCAN+rVV10 are single points on those, with all lengths scaled to each one's own lattice. The face is an ideal one, in a small cell with no other defect, and energies are electronic unless they say otherwise. The shallow zone is the first 2 to 3 Å under the face, and the deep one the next as many. The values are for one atom going under, while any others stay on the face. Our check against measurements, mostly quoted ones, had only lone atoms in pure metals, with no halogen and only two on a lattice site. It added the interstitials' zero-point energies. For the deepest H's energy against the enthalpy of solution in the bulk, in 14 cases (H), rev-vdW-DF2 was off by a mean 0.11 eV (24% of their mean size), and by 21% in the changes between them, which met our mark. The first figure is 42% in RPBE, 52% in BEEF-vdW and 23% in r²SCAN+rVV10. For the face's state against the deepest, beside the enthalpy of segregation, in 15 cases (C, S, Si and H), rev-vdW-DF2 was off by a mean 0.29 eV (23% of their mean size), and by 56% in the changes between them, which missed our mark. The first figure is 25% in RPBE, 25% in BEEF-vdW and 30% in r²SCAN+rVV10. Those on a lattice site were off by 0.70 eV (50%) and 0.75 eV (79%), against measurements that we had marked beforehand as weak. For the barriers against measured ones, most of which are of diffusion in the bulk and were set beside the inner hop's, in 15 cases (C, H, N and O), rev-vdW-DF2 was off by a mean 0.24 eV (18% of their mean size), and by 34% in the changes between them, which missed our mark. The first figure is 17% in RPBE, 19% in BEEF-vdW and 19% in r²SCAN+rVV10."], "members": [{"member": "1.9 on each nm²", "rev-vdW-DF2": 2.99, "RPBE": 3.09, "BEEF-vdW": 3.05, "r²SCAN+rVV10": 3.19}, {"member": "5.8 on each nm²", "rev-vdW-DF2": 2.54, "RPBE": 2.57, "BEEF-vdW": 2.66, "r²SCAN+rVV10": 2.77}, {"member": "9.7 on each nm²", "note": "The layer has rebuilt the face, with one of the film's atoms 1.4 Å off its clean site. The film's sites are counted from that form, and other such forms may be lower. The shallow state isn't the lowest that was found. A structure with one of the layer's guests under the face lies 0.20 eV lower, in rev-vdW-DF2 on the structures' mesh, and such structures weren't sought for themselves. The top before the shallow state has a whole plane of the film shifted sideways by 0.3 Å, so its energy may depend on the slab's size. The top before the shallow state is mainly a motion of other atoms than the one that goes in, so its prefactors are rough. The top before the deep state has a whole plane of the film shifted sideways by 0.6 Å, so its energy may depend on the slab's size. The top before the deep state has a minimum on its outer side that lies 0.20 eV under that side's state, so the barrier from there is that much higher.", "rev-vdW-DF2": 2.04, "RPBE": 2.21, "BEEF-vdW": 2.16, "r²SCAN+rVV10": 2.2}], "agreement": {"margin": 0.05, "all methods": {"on_each_member's_sign": {"agree": 3, "disagree": 0}, "on_each_pair's_order": {"agree": 3, "disagree": 0}}, "RPBE against rev-vdW-DF2": {"on_each_member's_sign": {"agree": 3, "disagree": 0}, "on_each_pair's_order": {"agree": 3, "disagree": 0}, "mean_difference": 0.1, "mean_absolute_difference_as_percent_of_the_mean_size": 4.0, "mean_absolute_difference_in_changes_between_members_as_percent_of_their_mean_size": 14.7}, "BEEF-vdW against rev-vdW-DF2": {"on_each_member's_sign": {"agree": 3, "disagree": 0}, "on_each_pair's_order": {"agree": 3, "disagree": 0}, "mean_difference": 0.1, "mean_absolute_difference_as_percent_of_the_mean_size": 4.0, "mean_absolute_difference_in_changes_between_members_as_percent_of_their_mean_size": 6.3}, "r²SCAN+rVV10 against rev-vdW-DF2": {"on_each_member's_sign": {"agree": 3, "disagree": 0}, "on_each_pair's_order": {"agree": 3, "disagree": 0}, "mean_difference": 0.197, "mean_absolute_difference_as_percent_of_the_mean_size": 7.8, "mean_absolute_difference_in_changes_between_members_as_percent_of_their_mean_size": 7.4}}}, {"quantity": "the barrier from the shallow state to the deep state, in eV", "methods_and_checks": ["Plane-wave PAW DFT in VASP 6.6.1, with its usual datasets at 450 eV. rev-vdW-DF2 made the structures, from the proposals of the learned potential PET-MAD. RPBE, BEEF-vdW and r²SCAN+rVV10 are single points on those, with all lengths scaled to each one's own lattice. The face is an ideal one, in a small cell with no other defect, and energies are electronic unless they say otherwise. The shallow zone is the first 2 to 3 Å under the face, and the deep one the next as many. The values are for one atom going under, while any others stay on the face. Our check against measurements, mostly quoted ones, had only lone atoms in pure metals, with no halogen and only two on a lattice site. It added the interstitials' zero-point energies. For the deepest H's energy against the enthalpy of solution in the bulk, in 14 cases (H), rev-vdW-DF2 was off by a mean 0.11 eV (24% of their mean size), and by 21% in the changes between them, which met our mark. The first figure is 42% in RPBE, 52% in BEEF-vdW and 23% in r²SCAN+rVV10. For the face's state against the deepest, beside the enthalpy of segregation, in 15 cases (C, S, Si and H), rev-vdW-DF2 was off by a mean 0.29 eV (23% of their mean size), and by 56% in the changes between them, which missed our mark. The first figure is 25% in RPBE, 25% in BEEF-vdW and 30% in r²SCAN+rVV10. Those on a lattice site were off by 0.70 eV (50%) and 0.75 eV (79%), against measurements that we had marked beforehand as weak. For the barriers against measured ones, most of which are of diffusion in the bulk and were set beside the inner hop's, in 15 cases (C, H, N and O), rev-vdW-DF2 was off by a mean 0.24 eV (18% of their mean size), and by 34% in the changes between them, which missed our mark. The first figure is 17% in RPBE, 19% in BEEF-vdW and 19% in r²SCAN+rVV10."], "members": [{"member": "1.9 on each nm²", "rev-vdW-DF2": 1.14, "RPBE": 1.03, "BEEF-vdW": 1.0, "r²SCAN+rVV10": 1.17}, {"member": "5.8 on each nm²", "rev-vdW-DF2": 1.56, "RPBE": 1.5, "BEEF-vdW": 1.49, "r²SCAN+rVV10": 1.7}], "agreement": {"margin": 0.05, "all methods": {"on_each_member's_sign": {"agree": 2, "disagree": 0}, "on_each_pair's_order": {"agree": 1, "disagree": 0}}, "RPBE against rev-vdW-DF2": {"on_each_member's_sign": {"agree": 2, "disagree": 0}, "on_each_pair's_order": {"agree": 1, "disagree": 0}, "mean_difference": -0.085, "mean_absolute_difference_as_percent_of_the_mean_size": 6.3, "mean_absolute_difference_in_changes_between_members_as_percent_of_their_mean_size": 11.9}, "BEEF-vdW against rev-vdW-DF2": {"on_each_member's_sign": {"agree": 2, "disagree": 0}, "on_each_pair's_order": {"agree": 1, "disagree": 0}, "mean_difference": -0.105, "mean_absolute_difference_as_percent_of_the_mean_size": 7.8, "mean_absolute_difference_in_changes_between_members_as_percent_of_their_mean_size": 16.7}, "r²SCAN+rVV10 against rev-vdW-DF2": {"on_each_member's_sign": {"agree": 2, "disagree": 0}, "on_each_pair's_order": {"agree": 1, "disagree": 0}, "mean_difference": 0.085, "mean_absolute_difference_as_percent_of_the_mean_size": 6.3, "mean_absolute_difference_in_changes_between_members_as_percent_of_their_mean_size": 26.2}}}]}